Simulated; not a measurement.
{"material": "perovskite BaTiO₃, as a (001) film clamped to the lattice of SrVO₃", "wanted": "its permittivity, soft modes and gap, as a capacitor's dielectric", "series": ["perovskite ATiO₃, as a (001) film clamped to the lattice of SrVO₃: A changes", "perovskite BaTiO₃, as a (001) film clamped to the lattice of an electrode: the electrode changes"], "method": "Plane-wave PAW DFT in VASP 6.6.1 (a patched build, r10), at 0 K and without spin, in a neutral periodic cell, Ba₄Ti₄O₁₂. It has a cutoff of 600 eV, mostly the GW potentials, a correction for Pulay stress, and 16 k-points, moved a quarter of a step off Γ. The learned potential PET-MAD searched for distortions from 34 shaken starts, in 2 orientations, and PBEsol relaxed its lowest minimum. Each functional relaxed the atoms and the lattice itself, and went on downhill wherever a vibration at Γ was unstable, alone or with a strain, whose stiffness was taken from the learned potential. So only distortions with this cell's period were tried. The film is a bulk cell with no surfaces, which can stretch and shear out of its plane. Its strain is counted from the stress-free cell's lattice in the same functional, made cubic at its own volume, and is positive in tension. The electrode gives only its lattice, which is relaxed in that functional without spin. The misfit is between the two crystals' lattices, each averaged to its ideal phase's symmetry. Force constants are by central differences: along all 57 directions in PBEsol, and along the soft and polar ones (14 in r²SCAN+rVV10 and 12 in the LDA) in the others, with PBEsol's between the rest. Optical permittivities and Born charges are by perturbation theory, which VASP doesn't have for meta-GGAs. So each permittivity that is labelled r²SCAN+rVV10 has that functional's structure and forces, but PBEsol's optical part and Born charges on that structure. For fields of 1 MV/cm, the atoms are relaxed at fixed strain under the field's forces on their zero-field Born charges, with the symmetry that the field leaves. Gaps are on a finer mesh through Γ. A hybrid's is for the r²SCAN+rVV10 structure, as PBEsol's gap there plus the hybrid's change from it on a coarse mesh. The dielectric-dependent hybrid is PBE0 with its share of exact exchange set to 1 over PBEsol's mean optical permittivity there. G₀W₀'s gap is likewise PBEsol's plus its change, from PBEsol's orbitals in the primitive cell, with full-frequency screening and the basis extrapolated from cutoffs of 250 and 400 eV.", "definitions": "Permittivities are relative and at fixed strain, for one domain with classical ions at 0 K, and have no part from moving walls, hopping defects or carriers. a, b and c are the conventional axes of the ideal perovskite structure, as this cell deforms them. Where it shears them, values along a, b and c are along the three perpendicular directions that lie nearest to them. A mean is a third of the trace. A numerical range is for every force constant being 0.1 eV/Å² stiffer or softer, and a permittivity is given as over a value where a direction that carries a dipole is too flat to resolve. The permittivity between two fields is the change in electric displacement over the change in field, each applied to the relaxed cell. An axis's soft mode is the lowest transverse vibration that gives at least a tenth of the ions' permittivity along it, or else the one that gives most. Where several give about a tenth, a slight change in the forces can change which that is. Even with no strain, a film's plane can split equal vibrations, and so their share. A negative frequency is an imaginary one. A polar distortion is one that allows a polarisation which the ions on their ideal sites wouldn't, and may be only a dopant's off-centring. Shifts are from the nearest ideal sites, less the anions' mean shift. Their polarisation has no part from the electrons, and includes that of the atoms that move around a dopant or vacancy, which isn't ferroelectricity. Space groups hold within 0.012 Å, and coordinations are Hoppe's effective ones. A cell's framework is the bonds of the cations on Ti's sites, up to 1.3 times each one's mean length. The cell counts as its phase while it keeps most of the ideal framework's bonds, gains few others, and keeps roughly its shape, so it may be tilted, distorted, or rebuilt around a dopant.", "known_errors": ["Against measurements, where the first method is judged by marks that were set beforehand. In these checks alone, a cell with any polar distortion counts as having a 1/ε of 0, since none of the measured crystals is ferroelectric.", "1/ε of titanates and KTaO₃ at room temperature, in r²SCAN+rVV10, PBEsol and the LDA: 5 values are off by a mean 46%, 61% and 32%, or with signs −43%, −61% and −12% (mark 20%). That misses. Scored again afterwards, with each polar cell's own permittivity: 5 values are off by a mean 36%, 42% and 32%, or with signs −33%, −41% and −12%.", "1/ε of rutile, titanates and BaZrO₃ under 50 K, in r²SCAN+rVV10, PBEsol and the LDA: 6 values are off by a mean 32%, 49% and 31%, or with signs −27%, −49% and −2.7% (mark 20%). That misses.", "1/ε between undoped oxides or their axes, in r²SCAN+rVV10, PBEsol and the LDA: 20 changes are off by 23%, 24% and 26% of their mean size (mark 50%); the sign is right in 20, 20 and 20 of 20 (mark 80%). That passes. Scored again afterwards, with each polar cell's own permittivity: 20 changes are off by 24%, 26% and 26% of their mean size; the sign is right in 20, 19 and 20 of 20.", "Whether a crystal, alloy or strained film is ferroelectric when cold, in r²SCAN+rVV10, PBEsol and the LDA: it's right in 17, 15 and 17 of 19 (mark 80%). That passes.", "Anatase's soft mode under strain, with no measurement on strained rutile, in r²SCAN+rVV10, PBEsol and the LDA: 3 changes are off by 113%, 121% and 62% of their mean size (mark 50%); the sign is right in 3, 3 and 3 of 3 (mark 100%). That misses.", "SrTiO₃'s permittivity between ±1 MV/cm at room temperature, from a fit that is probably extrapolated, and which of two directions in rutile a field lowers more, in r²SCAN+rVV10, PBEsol and the LDA: 1 value is off by 39%, 54% and 17%, or with signs 39%, 54% and 17% (mark 30%); the sign is right in 1, 1 and 1 of 1 (mark 100%). That misses.", "Undoped oxides' soft modes at room temperature, in r²SCAN+rVV10, PBEsol and the LDA: 11 values are off by a mean 17%, 27% and 15%, or with signs −14%, −27% and −9% (mark 15%). That misses.", "Lattice constants from rutile to RuO₂, IrO₂ and SnO₂, in r²SCAN+rVV10, PBEsol and the LDA: 6 changes are off by 10%, 17% and 16% of their mean size (mark 20%); the sign is right in 6, 6 and 6 of 6 (mark 100%). That passes.", "Undoped oxides' lattice constants at room temperature, in r²SCAN+rVV10, PBEsol and the LDA: 12 values are off by a mean 0.2%, 0.3% and 1.2%, or with signs −0.2%, −0.3% and −1.2% (mark 0.5%). That passes.", "Undoped oxides' optical permittivity, which for the first method is PBEsol's on its structure, in r²SCAN+rVV10, PBEsol and the LDA: 7 values are off by a mean 15%, 16% and 15%, or with signs 15%, 16% and 15% (mark 10%). That misses.", "Undoped oxides' gaps, mostly optical ones, in HSE06, the dielectric-dependent hybrid, r²SCAN+rVV10, PBEsol and the LDA: 18 values are off by a mean 8%, 6%, 29%, 42% and 40%, or with signs −2.6%, 3.0%, −29%, −42% and −40% (mark 10%); 11 changes are off by 38%, 20%, 38%, 48% and 43% of their mean size (mark 50%); the sign is right in 10, 11, 10, 9 and 10 of 11 (mark 80%). That passes.", "A ferroelectric cell's permittivity is that of one frozen domain. So a dopant or strain that makes it more polar can lower it here, and yet raise it at room temperature, by bringing the Curie point nearer. No such permittivity has a check against measurements.", "A finer k-mesh moved a soft mode's force constant by up to 0.1 eV/Å² in rutile, anatase and SrTiO₃, which is about 3% of a permittivity of 100, and 30% of one of 1,000. Equivalent axes can differ by as much. Four cases were repeated whole on finer meshes, which moved their gaps by under 1%.", "In the first 63 repeats in Quantum ESPRESSO, with other potentials, PBEsol's 1/ε differed by a median 3%. Soft crystals differed more: KTaO₃'s permittivity was about 330 here and 2,500 there, and BaO's 109 and 75.", "The learned potential slightly favours polar forms. Of the first 135 cells that were searched again from another seed, two ended lower, by 1 and 4 meV per formula unit. "], "doubts": ["Some of these results are doubtful; see the notes after them."], "static_permittivity_normal_to_the_film": {"r²SCAN+rVV10": 16.5, "PBEsol": 17.9, "LDA": 18.2}, "static_permittivity_along_a_b_c": {"r²SCAN+rVV10": [46.2, 46.2, 16.5], "PBEsol": [48.7, 48.7, 17.9], "LDA": [43.9, 43.9, 18.2]}, "mean_static_permittivity": {"r²SCAN+rVV10": 36.3, "PBEsol": 38.4, "LDA": 35.3}, "optical_permittivity_along_a_b_c": {"PBEsol on the r²SCAN+rVV10 structure": [6.0, 6.0, 4.98], "PBEsol": [6.0, 6.0, 5.01], "LDA": [6.15, 6.15, 5.15]}, "normal to the film": {"static_permittivity's_numerical_range": {"r²SCAN+rVV10": [16.4, 16.7], "PBEsol": [17.7, 18.1], "LDA": [18.0, 18.4]}, "permittivity_between_fields_of_±1_MV_per_cm": {"r²SCAN+rVV10": 16.5, "PBEsol": 18.0, "LDA": 18.2}, "polarisation_gained_in_each_field_uC_per_cm2": {"r²SCAN+rVV10": [1.37, 1.37], "PBEsol": [1.5, 1.5], "LDA": [1.52, 1.52]}, "energy_stored_in_each_field_J_per_cm3": {"r²SCAN+rVV10": [0.68, 0.7], "PBEsol": [0.74, 0.77], "LDA": [0.76, 0.75]}}, "soft_mode_along_a_b_c_per_cm": {"r²SCAN+rVV10": [221, 221, 168], "PBEsol": [176, 176, 158], "LDA": [187, 187, 172]}, "its_share_of_the_ions'_permittivity": {"r²SCAN+rVV10": [0.8, 0.8, 0.63], "PBEsol": [0.11, 0.11, 0.65], "LDA": [0.11, 0.11, 0.57]}, "the_cell's_lowest_and_highest_optical_vibration_per_cm": {"PBEsol": [94, 822]}, "gap_eV": {"r²SCAN+rVV10": 2.33, "PBEsol": 1.92, "LDA": 1.9, "HSE06": 3.48, "dielectric-dependent hybrid": 3.55, "G₀W₀": 3.98}, "dielectric-dependent_hybrid's_share_of_exact_exchange": 0.177, "space_group": {"r²SCAN+rVV10": "P4mm, with a polar distortion", "PBEsol": "P4mm, with a polar distortion", "LDA": "P4mm, with a polar distortion"}, "a_b_c_A": {"r²SCAN+rVV10": [3.818, 3.818, 4.382], "PBEsol": [3.811, 3.811, 4.365], "LDA": [3.776, 3.776, 4.264]}, "angles_deg": {"r²SCAN+rVV10": [90.0, 90.0, 90.0], "PBEsol": [90.0, 90.0, 90.0], "LDA": [90.0, 90.0, 90.0]}, "volume_per_formula_unit_A3": {"r²SCAN+rVV10": 63.89, "PBEsol": 63.39, "LDA": 60.81}, "mean_polar_shift_of_Ti_along_a_b_c_A": {"r²SCAN+rVV10": [0.0, 0.0, -0.318], "PBEsol": [0.0, 0.0, -0.32], "LDA": [0.0, 0.0, -0.283]}, "polarisation_of_the_ions'_shifts_by_formal_charges_uC_per_cm2": {"r²SCAN+rVV10": 44.0, "PBEsol": 45.3, "LDA": 40.9}, "mean_angle_at_the_anions_that_join_octahedra_deg": {"r²SCAN+rVV10": 168.8, "PBEsol": 168.5, "LDA": 169.6}, "as_a_film": {"normal_along_a_b_c": [0.0, 0.0, 1.0], "electrode's_a_A": {"r²SCAN+rVV10": [3.818], "PBEsol": [3.811], "LDA": [3.776]}, "strain_of_a_that_sets_the_plane_percent": {"r²SCAN+rVV10": [-4.68], "PBEsol": [-4.5], "LDA": [-4.35]}, "mean_stress_in_the_plane_GPa": {"r²SCAN+rVV10": -10.6, "PBEsol": -9.7, "LDA": -12.6}, "energy_over_the_stress-free_cell_meV_per_formula_unit": {"r²SCAN+rVV10": 180.2, "PBEsol": 163.4, "LDA": 204.8}}, "what_explains_them_in_r²SCAN+rVV10": {"by_element": {"Ba": {"mean_bond_A": 2.794, "shortest_bond_A": 2.718, "coordination": 10.9, "largest_shift_A": 0.24, "mean_PBEsol_born_charge_along_a_b_c_e": [2.76, 2.76, 2.98]}, "Ti": {"mean_bond_A": 1.895, "shortest_bond_A": 1.799, "coordination": 4.9, "largest_shift_A": 0.32, "mean_PBEsol_born_charge_along_a_b_c_e": [6.77, 6.77, 4.24]}, "O": {"largest_shift_A": 0.07, "mean_PBEsol_born_charge_along_a_b_c_e": [-3.18, -3.18, -2.41]}}, "framework's_bonds": {"ideal": 24, "lost": 4, "new": 0}, "valence_edge": {"over_the_mean_potential_at_the_oxygen_cores_eV": 122.57, "elements'_shares": {"O": 0.99}}, "conduction_edge": {"over_the_mean_potential_at_the_oxygen_cores_eV": 124.89, "elements'_shares": {"Ti": 0.97}}}, "changes": {"from": "perovskite BaTiO₃, as a (001) film at 0% biaxial strain", "1000 over the static permittivity normal to the film": {"r²SCAN+rVV10": 40.0, "PBEsol": 37.8, "LDA": 44.0, "methods_agree_on_the_sign": "yes"}, "1000 over the mean static permittivity": {"r²SCAN+rVV10": 7.3, "PBEsol": 8.3, "LDA": 17.2, "methods_agree_on_the_sign": "yes"}, "the permittivity between fields of ±1 MV/cm normal to the film": {"r²SCAN+rVV10": -35.8, "PBEsol": -46.9, "LDA": -241.8, "methods_agree_on_the_sign": "yes"}, "the gap, in eV": {"r²SCAN+rVV10": -0.42, "PBEsol": -0.39, "LDA": -0.23, "HSE06": -0.38, "dielectric-dependent hybrid": -0.32, "methods_agree_on_the_sign": "yes"}}, "r²SCAN+rVV10_structure": {"cell_A": [[3.818, 3.818, 0.0], [3.818, -3.818, 0.0], [0.0, 0.0, -8.764]], "fractional_positions": {"Ba": "0.0000 0.0000 0.5148; 0.0000 0.0000 0.0148; 0.5000 0.5000 0.5148; 0.5000 0.5000 0.0148", "Ti": "0.0000 0.5000 0.7735; 0.0000 0.5000 0.2735; 0.5000 0.0000 0.7735; 0.5000 0.0000 0.2735", "O": "0.0000 0.5000 0.4788; 0.0000 0.5000 0.9788; 0.2500 0.2500 0.7415; 0.5000 0.0000 0.4788; 0.2500 0.2500 0.2415; 0.5000 0.0000 0.9788; 0.2500 0.7500 0.7415; 0.2500 0.7500 0.2415; 0.7500 0.2500 0.7415; 0.7500 0.7500 0.7415; 0.7500 0.2500 0.2415; 0.7500 0.7500 0.2415"}}, "notes_on_the_results": {"doubts": ["In r²SCAN+rVV10, PBEsol and the LDA the cell is polar, so its permittivity may be a frozen ferroelectric's, and far from that at room temperature."]}, "run_times": ["a search with the learned potential PET-MAD, 3 runs (20 atoms): 65 to 81 s each on 16 vCPUs (AMD EPYC).", "PBEsol relaxation in VASP, 7 runs (20 atoms): 155 to 688 s each on 16 vCPUs (AMD EPYC, Intel Xeon).", "PBEsol forces on displaced atoms in VASP, 3 runs (20 atoms): 607 to 845 s each on 16 vCPUs (AMD EPYC, Intel Xeon).", "r²SCAN+rVV10 relaxation in VASP, 3 runs (20 atoms): 628 to 1,562 s each on 16 vCPUs (AMD EPYC, Intel Xeon).", "PBEsol permittivity and Born charges by perturbation theory in VASP, 3 runs (20 atoms): 610 to 1,120 s each on 16 vCPUs (AMD EPYC, Intel Xeon).", "r²SCAN+rVV10 forces on displaced atoms in VASP, 5 runs (20 atoms): 469 to 2,181 s each on 16 vCPUs (AMD EPYC, Intel Xeon).", "r²SCAN+rVV10 relaxation under constant forces in VASP, 2 runs (20 atoms): 770 to 1,061 s each on 16 vCPUs (AMD EPYC, Intel Xeon).", "r²SCAN+rVV10 levels on a fine mesh in VASP (20 atoms): 420 s on 16 vCPUs (AMD EPYC).", "PBEsol relaxation under constant forces in VASP, 2 runs (20 atoms): 137 to 157 s each on 16 vCPUs (AMD EPYC, Intel Xeon).", "PBEsol levels on a fine mesh in VASP, 3 runs (20 atoms): 128 to 291 s each on 16 vCPUs (AMD EPYC).", "LDA relaxation in VASP, 3 runs (20 atoms): 174 to 1,064 s each on 16 vCPUs (AMD EPYC, Intel Xeon).", "LDA forces on displaced atoms in VASP, 2 runs (20 atoms): 344 to 547 s each on 16 vCPUs (AMD EPYC).", "LDA permittivity and Born charges by perturbation theory in VASP (20 atoms): 574 s on 16 vCPUs (Intel Xeon).", "LDA relaxation under constant forces in VASP, 2 runs (20 atoms): 125 to 127 s each on 16 vCPUs (AMD EPYC, Intel Xeon).", "LDA levels on a fine mesh in VASP (20 atoms): 157 s on 16 vCPUs (AMD EPYC).", "HSE06 single point in VASP, 2 runs (20 atoms): 410 to 800 s each on 32 vCPUs (AMD EPYC).", "dielectric-dependent hybrid single point in VASP (20 atoms): 248 s on 32 vCPUs (Intel Xeon).", "PBEsol levels corrected by G₀W₀ in VASP (5 atoms): 881 s on 32 vCPUs (Intel Xeon)."]}